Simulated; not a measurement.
{"formula": "GaAl2As3", "space_group": "Cc", "property": "band gap", "method": {"name": "HSE06, without phonons or spin–orbit coupling, but for the values that name the coupling", "program": "dft", "known_error": "In our tests on 150 semiconductors to which it gave 1 to 4 eV, HSE06 missed the measured gap by 0.3 eV on average, and was up to about 1 eV too narrow in ionic ones."}, "notes": ["In our tests on 16 gaps under 4 eV, HSE06 with the coupling was 0.2 eV narrower than measured on average, and it can be 1 eV narrower in an ionic crystal.", "Coordinates of k are in the reciprocal axes of the conventional cell."], "values": {"band_gap_eV": 2.08, "gap_type": "indirect", "valence_top_at": "Γ", "conduction_bottom_at": "zone-boundary point k = (0, 1, 0)", "least_direct_gap_eV": 2.35, "least_direct_gap_at": "Γ", "band_gap_with_spin_orbit_eV": 1.98}, "structure": {"cell": {"a": 6.948, "b": 12.042, "c": 6.947, "beta": 109.41}, "sites": [["Ga", "4a", 0, 0.0831, 0], ["Al", "4a", 0.0002, 0.2499, 0.4999], ["Al", "4a", 0.4993, 0.0833, 0.4998], ["As", "4a", 0.3745, 0.4166, 0.1248], ["As", "4a", 0.3749, 0.25, 0.6251], ["As", "4a", 0.3752, 0.0834, 0.125]], "relaxed_in": "r²SCAN", "starting_structure": "a calculated one from the Alexandria database"}, "ground_state": {"method": "r²SCAN", "program": "dft", "energy_above_hull_meV_per_atom": 3, "band_gap_eV": 1.79, "magnetic_order": "none"}, "notes_on_the_results": {"notes": ["The gap with spin–orbit coupling is HSE06's, less the 0.10 eV that the coupling takes from the gap in r²SCAN on this structure."]}, "run_times": {"this_property": ["HSE06 single point with band energies (12 atoms, 36 k-points, bands at 1 k-point): 81 s on 16 vCPUs (Intel Xeon).", "r²SCAN+SOC single point with band energies (12 atoms, 36 k-points, with a search for the band edges): 5.3 min on 16 vCPUs (AMD EPYC).", "Together these used 1.8 vCPU-hours.", "Of these, the runs added for a study of the band edges with spin–orbit coupling used 86 vCPU-minutes."]}}